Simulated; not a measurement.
{"formula": "Ta2VB2", "space_group": "P4/mbm", "property": "optical response and colour of a metal", "method": {"name": "r²SCAN", "program": "dft", "known_error": "In our tests on 21 metals, its reflectance near 633 nm missed the measured one by 4 percentage points in the median, but by 19 to 28 in copper, TiN and AuAl₂, and in an earlier test by 38 in VN."}, "notes": ["The spectrum is that of independent particles, without local fields or spin–orbit coupling. The free electrons' damping isn't calculated, but taken as 0.1 eV. The transitions between bands are smeared by 0.1 eV, and their lifetimes, which would smooth peaks and dips, are left out.", "A reflectance is a flat surface's at normal incidence, and the colour is that of its mirror reflection in daylight. They and ε are means over polarisations. The film is free-standing and has that mean ε, and the sunlight is AM1.5G. The sphere is far smaller than the wavelength, and a value for a range is a mean over photon energy.", "The lowest plasmon is taken as the first energy at which ε₁ rises through zero with an ε₂ under 2, or under 5 if that zero is sharp. The strongest peak of energy loss can lie far higher. Over 8 eV ε₁ often grazes zero, so the plasmon can be many eV wide, and another zero could have counted. Its energy hasn't been tested against measurement."], "structure": {"cell": {"a": 5.993, "c": 3.237}, "sites": [["Ta", "4g", 0.1805, 0.6805, 0], ["V", "2b", 0, 0, 0.5], ["B", "4h", 0.3902, 0.8902, 0.5]], "relaxed_in": "r²SCAN", "starting_structure": "a calculated one from the Open Quantum Materials Database"}, "values": {"unscreened_plasma_energy_of_free_electrons_eV": 4.29, "least_unscreened_plasma_energy_over_polarisations_eV": 4.05, "polarisation_of_plasmon_and_onset": "along c", "lowest_plasmon_eV": 23.14, "interband_onset_eV": null, "reflectance_percent": {"450 nm": 48, "550 nm": 52, "633 nm": 53, "650 nm": 53}, "permittivity_at_633_nm": {"ε1": 3.7, "ε2": 22}, "interband_ε2": {"0.5 eV": 44, "0.75 eV": 39, "1 eV": 38, "1.25 eV": 30, "1.5 eV": 26, "2 eV": 22, "3 eV": 16, "5 eV": 12}, "colour_CIELAB": {"L*": 77, "a*": 0, "b*": 4, "C*": 4}, "sunlight_absorbed_by_an_opaque_piece_percent": 44, "daylight_through_a_10_nm_film_percent": 22, "width_of_hyperbolic_range_eV": 0.0, "absorption_of_a_small_sphere_in_water_um2_per_um3": {"400 to 700 nm": 12, "700 to 1350 nm": 4.9}, "mean_interband_ε2_from_800_to_2500_nm": 35}, "ground_state": {"method": "r²SCAN", "program": "dft", "energy_above_hull_meV_per_atom": 0, "magnetic_order": "none"}, "notes_on_the_results": {"notes": ["The free electrons' plasma energy is 4.29 eV (4.1 across c and 4.7 along c). The plasmon is given for light polarised along c, where the crystal conducts best. That polarisation's ε₁ first rises through zero at 1.36 eV, but with an ε₂ of 16 that is too damped to count as a plasmon. The lowest zero that is sharp, or has little loss, is the plasmon at 23.14 eV.", "For light polarised along c, the ε₂ of the transitions between bands is already over 1 at 0.3 eV, the lowest energy that is looked at, so no onset is given. A clear window, in which it stays under 1 just above the plasmon, is looked for only where the plasmon lies under 5 eV.", "At 633 nm, depending on the polarisation, it reflects 55% across c and 49% along c, a contrast of 7 points by the unrounded values.", "The absorption of a small sphere of it in water has no strong, clear peak between 0.5 and 5 eV, but rises to 41 μm² per μm³ by 5 eV. The sphere's plasmon needs ε₁ near −3.5 and a small ε₂.", "From 0.65 eV to 1.36 eV, ε₁ is negative for one polarisation and positive for another, and that is the widest of several such stretches. But to count as hyperbolic it has to be larger in size than ε₂ in both, and no such range is 0.05 eV wide. Within that stretch it comes nearest at 0.85 eV, where ε is 9.9 + 46i across c and −17 + 36i along c."]}, "run_times": {"this_property": ["r²SCAN single point with independent-particle optics (10 atoms, 504 k-points, 252-point k-mesh for the optics, 115 bands, k·p interpolation between the k-points): 61 s on 4 vCPUs (AMD EPYC)."]}}